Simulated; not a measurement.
{"formula": "NiPt2Cu", "space_group": "R-3m", "property": "optical response and colour of a metal", "method": {"name": "r²SCAN", "program": "dft", "known_error": "In our tests on 21 metals, its reflectance near 633 nm missed the measured one by 4 percentage points in the median, but by 19 to 28 in copper, TiN and AuAl₂, and in an earlier test by 38 in VN."}, "notes": ["The spectrum is that of independent particles, without local fields or spin–orbit coupling. The free electrons' damping isn't calculated, but taken as 0.1 eV. The transitions between bands are smeared by 0.1 eV, and their lifetimes, which would smooth peaks and dips, are left out.", "A reflectance is a flat surface's at normal incidence, and the colour is that of its mirror reflection in daylight. They and ε are means over polarisations. The film is free-standing and has that mean ε, and the sunlight is AM1.5G. The sphere is far smaller than the wavelength, and a value for a range is a mean over photon energy.", "r²SCAN puts the filled d bands of Cu too high, so any transitions from them begin too low, in a true metal by some tenths of an eV. These are the figures of the magnetic order that is given, and can change much with that order. The plasma energy and colour can be far off if the moments are false.", "The lowest plasmon is taken as the first energy at which ε₁ rises through zero with an ε₂ under 2, or under 5 if that zero is sharp.", "The remaining notes are on the crystal's structure and ground state.", "r²SCAN can give a metal moments that are too large, or that the real one lacks, and can choose the wrong order."], "structure": {"cell": {"a": 2.718, "c": 25.35}, "sites": [["Ni", "3a", 0, 0, 0], ["Pt", "6c", 0, 0, 0.2511], ["Cu", "3b", 0, 0, 0.5]], "relaxed_in": "r²SCAN", "starting_structure": "a calculated one from the Alexandria database"}, "values": {"unscreened_plasma_energy_of_free_electrons_eV": 7.07, "least_unscreened_plasma_energy_over_polarisations_eV": 5.21, "polarisation_of_plasmon_and_onset": "across c", "lowest_plasmon_eV": null, "interband_onset_eV": null, "reflectance_percent": {"450 nm": 64, "550 nm": 66, "633 nm": 68, "650 nm": 69}, "permittivity_at_633_nm": {"ε1": -13, "ε2": 19}, "interband_ε2": {"0.5 eV": 78, "0.75 eV": 53, "1 eV": 39, "1.25 eV": 32, "1.5 eV": 23, "2 eV": 19, "3 eV": 11, "5 eV": 4.9}, "plasmonic_quality_−ε1/ε2_at_633_nm": 0.66, "colour_CIELAB": {"L*": 85, "a*": 1, "b*": 2, "C*": 2}, "sunlight_absorbed_by_an_opaque_piece_percent": 27, "daylight_through_a_10_nm_film_percent": 22, "width_of_hyperbolic_range_eV": 0.0, "absorption_of_a_small_sphere_in_water_um2_per_um3": {"400 to 700 nm": 15, "700 to 1350 nm": 3.1}, "mean_interband_ε2_from_800_to_2500_nm": 42}, "ground_state": {"method": "r²SCAN", "program": "dft", "energy_above_hull_meV_per_atom": 25, "magnetic_order": "ferromagnetic"}, "notes_on_the_results": {"notes": ["The free electrons' plasma energy is 7.07 eV (7.8 across c and 5.2 along c). The plasmon is given for light polarised across c, where the crystal conducts best. That polarisation's ε₁ first rises through zero at 5.92 eV, but with an ε₂ of 4.2 that is too damped to count as a plasmon. With such a loss a zero counts only if its width is under a fifth of its energy, and this one's width is 3.14 eV. That polarisation has no plasmon up to 24 eV.", "For light polarised across c, the ε₂ of the transitions between bands is already over 1 at 0.3 eV, the lowest energy that is looked at, so no onset is given.", "The absorption of a small sphere of it in water has no strong, clear peak between 0.5 and 5 eV, but rises to 96 μm² per μm³ by 5 eV. The sphere's plasmon needs ε₁ near −3.5 and a small ε₂.", "From 7.45 eV to 8 eV, the highest that is looked at, ε₁ is negative for one polarisation and positive for another, and that is the widest of several such stretches. But to count as hyperbolic it has to be larger in size than ε₂ in both, and no such range is 0.05 eV wide. Within that stretch it comes nearest at 7.72 eV, where ε is −0.19 + 4.5i across c and 0.19 + 3.9i along c."]}, "run_times": {"this_property": ["r²SCAN single point with independent-particle optics (4 atoms, 5,776 k-points, 33 empty bands, k·p interpolation between the k-points, spin-polarised): 22 min on 16 vCPUs (AMD EPYC)."]}}